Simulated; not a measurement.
{"formula": "Cu2ZnAlSe4", "space_group": "I-42m", "property": "plasma frequency and Fermi velocity", "method": {"name": "r²SCAN", "program": "The DFT code and BoltzTraP2 26.3.1", "known_error": "In our tests on 28 metals, its plasma frequencies missed the measured ones by 13% in the median and were mostly too high, most of all in the magnets Fe and FeSn, at 1.7 and 2.6 times the measured."}, "notes": ["BoltzTraP2 interpolated the bands from 114 irreducible k-points. The sums over the Fermi surface are at 300 K, without spin–orbit coupling. The plasma frequency is Drude's, unscreened. All electrons are taken to have one mean free path λ, which isn't calculated. Correlations that make electrons heavier are left out."], "values": {"plasma_frequency_eV": 2.53, "rms_fermi_velocity_1e5_m_per_s": 2.76, "resistivity_times_mean_free_path_1e-16_ohm_m2": 23.6, "lowest_plasma_frequency_eV": 2.24, "highest_plasma_frequency_eV": 2.66, "resistivity_times_mean_free_path_along_best_axis_1e-16_ohm_m2": 21.6, "resistivity_times_mean_free_path_along_worst_axis_1e-16_ohm_m2": 29.0}, "structure": {"cell": {"a": 5.522, "c": 11.322}, "sites": [["Cu", "4d", 0, 0.5, 0.25], ["Zn", "2a", 0, 0, 0], ["Al", "2b", 0, 0, 0.5], ["Se", "8i", 0.2465, 0.2465, 0.3727]], "relaxed_in": "r²SCAN", "starting_structure": "a calculated one from the Alexandria database"}, "ground_state": {"method": "r²SCAN", "program": "dft", "energy_above_hull_meV_per_atom": 13, "magnetic_order": "none"}, "notes_on_the_results": {"notes": ["The plasma frequency is 2.66 eV in the ab plane and 2.24 along c, with a root mean square of 2.53. On their own k-mesh, these sums have 0.69 states per eV and atom at the Fermi level.", "The resistivity times λ is 21.6 × 10⁻¹⁶ Ω m² in the ab plane and 29.0 along c, with a harmonic mean of 23.6."]}, "run_times": {"this_property": ["r²SCAN single point with band energies, 2 runs (8 atoms, 245 k-points): 14 s (bands at 48 k-points) and 31 s (bands at 114 k-points) on 4 vCPUs (AMD EPYC).", "r²SCAN single point with band energies (8 atoms, 245 k-points, bands at 320 k-points): 23 s on 16 vCPUs (AMD EPYC).", "BoltzTraP2, band interpolation and Boltzmann transport, 2 runs (8 atoms, 3 bands): 3 s (48 irreducible k-points) and 3 s (114 irreducible k-points) on 4 vCPUs (AMD EPYC).", "Together these used 9.5 vCPU-minutes."]}}